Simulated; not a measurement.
{"formula": "WMoSe4", "space_group": "Cmm2", "property": "relaxed structure and formation energy", "method": {"name": "r²SCAN+rVV10", "program": "our DFT code", "known_error": "On layered crystals in our tests, it missed measured formation enthalpies by 0.08 eV per atom and volumes by 1.9% on average. Its competing phases and elements may have used one too. Put on one zero, their energies agreed within 0.13 meV per atom in nine of ten, but about one magnetic run in fifty ended in another state."}, "notes": ["A learned potential took the relaxation's first steps, and DFT finished it. No distortion of lower symmetry was looked for, except any that an order of spins or orbitals brings, so the crystal may be unstable against one.", "The values with spin–orbit coupling rest on a further run, with no atom moved. All the others leave it out. In our tests on six compounds, our DFT code and VASP differed by 0.01 eV per atom on average in the coupling's effect on the formation energy.", "The hull is built from a list of measured and predicted phases of these elements, in the same method. Most of those were relaxed by a learned potential and then loosely by DFT, which in a few left the potential's cell as it was.", "In our tests the cohesive energies of 22 transition metals missed by 0.4 eV per atom on average, and a compound carries its elements' errors in proportion.", "A label such as Se1 counts that element's sites, in the structure's order.", "The formation energy is relative to bcc W, bcc Mo and trigonal Se."], "caution": "Some of these results are doubtful; see the notes after them.", "structure": {"cell": {"a": 3.311, "b": 13.329, "c": 5.713}, "sites": [["W", "2a", 0, 0, 0], ["Mo", "2b", 0, 0.5, 0.4978], ["Se", "4e", 0, 0.1247, 0.3323], ["Se", "4e", 0, 0.3756, 0.8327]], "relaxed_in": "r²SCAN+rVV10", "before_relaxation": {"source": "a calculated one from the Open Quantum Materials Database", "space_group": "Cmm2", "cell": {"a": 3.32, "b": 13.654, "c": 5.737}, "sites": [["W", "2a", 0, 0, 0], ["Mo", "2b", 0, 0.5, 0.4977], ["Se", "4e", 0, 0.1234, 0.3323], ["Se", "4e", 0, 0.3769, 0.8323]]}}, "values": {"formation_energy_eV_per_atom": -0.679, "energy_above_hull_meV_per_atom": 6, "cohesive_energy_eV_per_atom": 4.88, "band_gap_eV": 1.08, "gap_is_direct": false, "least_direct_gap_eV": 1.5, "density_g_per_cm3": 7.85, "volume_Å3_per_atom": 21.01, "magnetic_order": "none", "formation_energy_with_spin_orbit_eV_per_atom": -0.667, "band_gap_with_spin_orbit_eV": 1.04, "least_direct_gap_with_spin_orbit_eV": 1.32, "dimensions_of_bonding": 2, "is_polar": true, "nearest_neighbours_Å": {"W–Se": 2.52, "Mo–Se": 2.53}, "neighbours": {"W": "6 Se (2 at 2.52 and 4 at 2.53 Å), 4 Mo (2 at 3.29 and 2 at 3.31 Å) and 2 W at 3.31 Å [WSe₆ trigonal prism]", "Mo": "6 Se at 2.53 Å, 4 W (2 at 3.29 and 2 at 3.31 Å) and 2 Mo at 3.31 Å [MoSe₆ trigonal prism]", "Se1": "1 W at 2.52 Å and 2 Mo at 2.53 Å", "Se2": "2 W at 2.53 Å and 1 Mo at 2.53 Å"}, "lowest_mixture_of_other_formulas": [{"formula": "W2MoSe6", "space_group": "Cmcm", "share_of_atoms": 0.75, "formation_energy_eV_per_atom": -0.663, "structure_is_from": "our own calculations"}, {"formula": "MoSe2", "space_group": "R3m", "share_of_atoms": 0.25, "formation_energy_eV_per_atom": -0.754, "structure_is_from": "the Materials Project"}], "energy_above_that_mixture_meV_per_atom": 6}, "measured": ["Measured on Mo0.5W0.5Se2 (monolayer, P63/mmc): optical gap 1.65 eV (monolayer, 12 K, photoluminescence).", "Measured on Mo0.5W0.5Se2 (monolayer, P63/mmc): optical gap 1.57 eV (monolayer, 300 K, photoluminescence).", "Measured on MoWSe4 (alloy, P63/mmc): smallest direct gap 1.6 eV (80 K, reflectance)."], "notes_on_the_results": {"notes": ["In a separate calculation of its elastic constants at 0 K, a strain lowered the structure's energy, so it came out mechanically unstable. These values are for it undistorted.", "The strongest bonds, judged by their lengths, form layers, and the shortest contact between those is Se–Se at 3.73 Å.", "Another structure of this formula, one from the Materials Project in space group P-6m2, lies 5 meV per atom below the crystal. That structure has a formation energy of −0.685 eV per atom and 20.7 Å³ per atom, and is listed with 6 atoms in its primitive cell. On its own mesh of k-points, that structure's gap is 1.0 eV in r²SCAN+rVV10.", "No moments survive from a start with parallel spins.", "The band gap is indirect, from the zone-boundary point k = (0, 1, 0) to a point near k = (0.2, 0, 0.5). The least direct gap lies at a point near k = (0.35, 0, 0). Here k is in the reciprocal axes of the conventional cell.", "At its size, the gap in r²SCAN+rVV10 is typically 20 to 40% too narrow, by our tests, and can be under half the real one."]}, "run_times": {"relaxation_and_ground_state": ["The learned potential PET-MAD, first guess at the structure, which DFT may not use (6 atoms): 11 s on 4 vCPUs (AMD EPYC).", "Our DFT code, r²SCAN+rVV10 single point, 2 runs (6 atoms): 8 s (48 k-points) and 20 s (80 k-points, spin-polarised) on 4 vCPUs (AMD EPYC).", "Our DFT code, r²SCAN+rVV10 relaxation (6 atoms, 80 k-points, 8 steps): 16 s on 4 vCPUs (AMD EPYC).", "Our DFT code, r²SCAN+rVV10 relaxation (6 atoms, 360 k-points, 5 steps): 13 s on 16 vCPUs (AMD EPYC).", "Our DFT code, r²SCAN+rVV10 single point with band energies, 3 runs (6 atoms, 80 k-points): from 7 s (bands at 10 k-points) to 16 s (bands at 100 k-points) on 4 vCPUs (AMD EPYC), summing to 31 s.", "Our DFT code, r²SCAN+rVV10+SOC single point with band energies (6 atoms, 48 k-points, bands at 11 k-points): 20 s on 4 vCPUs (AMD EPYC).", "Together these used 11 vCPU-minutes."]}}